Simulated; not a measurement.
{"formula": "Ti2FeNi9", "space_group": "P4/mmm", "property": "Bader charges", "method": {"name": "r²SCAN, with Bader's analysis of the density", "program": "our DFT code", "known_error": "In our tests on over 100 crystals, our DFT code's and VASP's mean charges of an element differed by 0.01 e in the median, and by about 0.3 e at most, in perchlorates, where our DFT code's match a calculation with all the electrons."}, "notes": ["Sites are numbered by element in the order of the structure's list, and are given only where an element's atoms differ by 0.05 e or more.", "A Bader charge is not an oxidation state: in a salt it's usually smaller, and in an alloy it also counts how the atoms share the space.", "Our own script averages the atoms' charges, and gives any maximum of the density on a bond between two like atoms of a non-metal or metalloid to those atoms.", "Electrons between the atoms, as in an electride, count as an atom's unless the density has a maximum there.", "The remaining notes are on the crystal's structure and ground state.", "r²SCAN puts the magnetic metals Cr, Fe and Co too low in energy beside many of their compounds, so one that has been made can seem unstable, most of all where that element is among its competing phases.", "r²SCAN can give a metal moments that are too large, or that the real one lacks, and can choose the wrong order."], "caution": "The crystal's structure or ground state is in some doubt; see the notes after the results.", "structure": {"cell": {"a": 3.555, "c": 10.653}, "sites": [["Ti", "2g", 0, 0, 0.3305], ["Fe", "1a", 0, 0, 0], ["Ni", "1c", 0.5, 0.5, 0], ["Ni", "2e", 0, 0.5, 0.5], ["Ni", "2h", 0.5, 0.5, 0.3322], ["Ni", "4i", 0, 0.5, 0.1625]], "relaxed_in": "r²SCAN", "starting_structure": "a calculated one from the Alexandria database"}, "values": {"mean_charges_e": {"Ti": 1.45, "Fe": 0.55, "Ni": -0.38}, "charges_of_unlike_sites_e": {"Ni1": -0.17, "Ni2": -0.48, "Ni3": -0.49, "Ni4": -0.34}, "mean_basin_volumes_Å3": {"Ti": 8.8, "Fe": 10.1, "Ni": 11.9}}, "ground_state": {"method": "r²SCAN", "program": "our DFT code", "energy_above_hull_meV_per_atom": 22, "magnetic_order": "ferromagnetic", "kind_of_order_is_decided_in_this_method": false}, "notes_on_the_results": {"notes": ["The remaining notes are on the crystal's structure and ground state.", "The magnetic order is undecided, since the lowest states are too close to rank with confidence."]}, "run_times": {"this_property": ["Our DFT code, r²SCAN single point with Bader charges (12 atoms, 784 k-points, spin-polarised): 48 s on 16 vCPUs (AMD EPYC)."]}}